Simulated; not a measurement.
{"formula": "AgSiTeO6", "space_group": "C2/c", "property": "orbital make-up of the electronic states", "method": {"name": "r²SCAN, with Löwdin's projections of the states", "program": "our DFT code", "known_error": "In our tests on 61 crystals, our DFT code and VASP agreed within 0.05 eV on a centre and 1 point on a share nine times in ten, but another choice of orbitals often changes a share by 10 to 60% of itself, and typically moves a centre by 0.1 eV, or by 0.3 for an early metal's d and 0.7 for a metal's p."}, "notes": ["Our DFT code projects the states on free atoms' orbitals, made orthogonal by Löwdin's method, and our own script averages over energy, so counts and shares are approximate.", "A shell's centre is the mean energy of the middle 80% of its filled states, over all its element's atoms, and its marks are the means around their 10% and 90% points. Its count includes its share of the bonds, so a formally empty shell has one too.", "What a shell has below the lowest energy that is counted, as in the 2s bands of N, O and F, is left out, so its count can be short.", "Energies are from the valence-band top, and states are counted down to −12 eV, or −17 for Te 5s. A shell may have gaps between its marks, so its centre is a mean and needn't be a level. Weight in a distant band can pull a mark far out, and the centre too.", "The shares of the highest filled and the lowest empty state are means over any states that are degenerate with them. Those within 0.3 eV can differ, since a flatter band nearby can outweigh that state.", "The rest of the states lies in shells that aren't named, such as most elements' outer s, or in no orbital, as between the atoms. Most metals' empty p shells aren't projected on, so their neighbours' counts and shares take in part of that weight.", "These states are calculated without spin–orbit coupling, which would split Te 5p.", "The remaining notes are on the crystal's structure and ground state.", "r²SCAN can choose the wrong magnetic order, or give one to a crystal that really has none."], "caution": "The crystal's structure or ground state is in some doubt; see the notes after the results.", "structure": {"cell": {"a": 4.928, "b": 8.588, "c": 9.678, "beta": 93.06}, "sites": [["Ag", "4a", 0, 0, 0], ["Si", "4e", 0, 0.3031, 0.25], ["Te", "4e", 0, 0.6387, 0.25], ["O", "8f", 0.1368, 0.4622, 0.3555], ["O", "8f", 0.1818, 0.1618, 0.3582], ["O", "8f", 0.216, 0.213, 0.8521]], "relaxed_in": "r²SCAN", "starting_structure": "a calculated one from the Alexandria database"}, "values": {"filled_shells": {"Ag 4d": {"electrons_per_atom": 9.4, "centre_eV": -2.53, "lower_mark_eV": -4.6, "upper_mark_eV": -0.7}, "Si 3p": {"electrons_per_atom": 0.8, "centre_eV": -5.48, "lower_mark_eV": -7.0, "upper_mark_eV": -3.3}, "Te 5s": {"electrons_per_atom": 0.8, "centre_eV": -10.32, "lower_mark_eV": -11.0, "upper_mark_eV": -7.7}, "Te 5p": {"electrons_per_atom": 1.3, "centre_eV": -6.06, "lower_mark_eV": -7.1, "upper_mark_eV": -3.4}, "O 2p": {"electrons_per_atom": 5.0, "centre_eV": -3.37, "lower_mark_eV": -6.9, "upper_mark_eV": -1.0}}, "shares_within_0.3_eV_of_the_valence_band_top_percent": {"O 2p": 57, "Ag 4d": 38, "the rest": 5}, "shares_within_0.3_eV_of_the_conduction_band_bottom_percent": {"Ag 4d": 50, "O 2p": 44, "the rest": 5}, "shares_of_the_highest_filled_state_percent": {"O 2p": 59, "Ag 4d": 36, "the rest": 4}, "shares_of_the_lowest_empty_state_percent": {"Ag 4d": 52, "O 2p": 41, "Si 3p": 1, "Te 5p": 1, "the rest": 6}}, "ground_state": {"method": "r²SCAN", "program": "our DFT code", "energy_above_hull_meV_per_atom": 69, "magnetic_order": "antiferromagnetic", "kind_of_order_is_decided_in_this_method": false}, "notes_on_the_results": {"notes": ["The remaining notes are on the crystal's structure and ground state.", "The crystal's relaxation began in space group P-31c with 18 atoms in the primitive cell, and didn't keep that symmetry.", "The magnetic order is undecided, since the states that were compared may fill their orbitals differently.", "Against the structure on which the magnetic orders were first compared, the lowest one's relaxation strains the crystal by up to 3.0% and shifts atoms by up to 0.28 Å.", "Without a U, the gap in r²SCAN of a compound with moments on an open d shell can be several times too narrow."]}, "run_times": {"this_property": ["Our DFT code, r²SCAN single point with density of states (36 atoms, 72 k-points, 462-point k-mesh for the density of states, spin-polarised): 2.4 min on 16 vCPUs (AMD EPYC)."]}}